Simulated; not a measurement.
{"formula": "Ti2CoZn2", "space_group": "I4/mmm", "property": "electric field gradients and quadrupole couplings", "method": {"name": "r²SCAN", "program": "dft", "known_error": "In our tests on 74 crystals, none a known magnet or with a U, 83 quadrupole couplings lay typically 10% from the measured ones, but small ones can be far off, and in four salts with nearly degenerate d orbitals Fe's Mössbauer splittings were mostly 1.6 to 3 times too large."}, "notes": ["The gradients are for atoms at rest. Vzz is the tensor's principal value of largest size. A coupling is the size of eQVzz/h, for the isotope's tabulated quadrupole moment Q (Stone, IAEA, INDC(NDS)-0833, 2021).", "The remaining notes are on the crystal's structure and ground state.", "r²SCAN puts the magnetic metals Cr, Fe and Co too low in energy beside many of their compounds, so one that has been made can seem unstable, most of all where that element is among its competing phases.", "r²SCAN can give a metal moments that are too large, or that the real one lacks, and can choose the wrong order."], "caution": "Some of these results are doubtful; see the notes after them.", "structure": {"cell": {"a": 2.897, "c": 17.085}, "sites": [["Ti", "4e", 0, 0, 0.4084], ["Co", "2a", 0, 0, 0], ["Zn", "4e", 0, 0, 0.2028]], "relaxed_in": "r²SCAN", "starting_structure": "a calculated one from the Alexandria database"}, "values": {"sites": {"Ti": {"Vzz_1e21_V_per_m2": 0.58, "asymmetry": 0.21, "isotope": "49Ti", "quadrupole_coupling_size_MHz": 3.45, "highest_NQR_line_MHz": 0.737}, "Co": {"Vzz_1e21_V_per_m2": -2.51, "asymmetry": 0.92, "Vzz_axis": "at right angles to c", "isotope": "59Co", "quadrupole_coupling_size_MHz": 25.5, "highest_NQR_line_MHz": 4.97}, "Zn": {"Vzz_1e21_V_per_m2": -0.81, "asymmetry": 1.0, "isotope": "67Zn", "quadrupole_coupling_size_MHz": 2.39, "highest_NQR_line_MHz": 0.634}}}, "ground_state": {"method": "r²SCAN", "program": "dft", "energy_above_hull_meV_per_atom": 117, "magnetic_order": "ferrimagnetic"}, "notes_on_the_results": {"notes": ["By Löwdin's projections, Co's d orbitals hold 7.81 electrons, and dxy + dx²−y² − (dxz + dyz)/2 − dz² is −0.06, with z along the axis of Vzz. These counts move charge from anions to cations, so they compare only between sites with like neighbours, and to about 0.03 electron. A positive imbalance makes Vzz more positive, but uneven p orbitals, which aren't counted, often outweigh it.", "At Ti and Zn, a coarser mesh of k-points may change the gradient by up to a quarter, or by 0.04 × 10²¹ V/m² where it is small.", "The gradients are those of the magnetic state, whose order, uneven filling of the orbitals or slight distortion can give a site a gradient or an asymmetry that the structure's symmetry forbids. Where it makes a site's atoms differ, the largest is given. Vzz runs from −2.51 to −0.78 at Co, from +0.51 to +0.58 at Ti and from −0.81 to +0.37 at Zn. An NQR line leaves out the hyperfine field of that order, which would split it.", "Where the asymmetry is near 1, Vzz's sign and axis say little.", "The remaining notes are on the crystal's structure and ground state.", "In its magnetic order, a distortion strains the crystal by up to 1.0% and shifts atoms by up to 0.03 Å, which is averaged out in the structure that is given."]}, "run_times": {"this_property": ["r²SCAN single point with electric field gradients, 2 runs (10 atoms, spin-polarised): 3.5 min (1,440 k-points) and 5.1 min (3,200 k-points) on 16 vCPUs (Intel Xeon).", "r²SCAN single point (10 atoms, 720 k-points, spin-polarised): 90 s on 16 vCPUs (Intel Xeon).", "Together these used 2.7 vCPU-hours."]}}